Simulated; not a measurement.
{"property": "core-level binding energies and their shifts (XPS)", "surface": "hydroxylated anatase TiO₂(001), with 4.7 terminal OH per nm²", "species": "BuNH2 (butylamine), after a reaction on the surface. It has become C4H12N (with H from the slab, with no bond to the surface). Within the slab 1 O–H bond opened.", "structure_from": "r²SCAN+rVV10 in our DFT code relaxed it, after a search with a learned potential. That search was for the whole adsorbate and met this product on the way, so other products may lie lower, and the barrier to it wasn't calculated. In that functional it lies at -1.42 eV from the clean slab and the free adsorbate.", "series": ["Core levels of the products of the adsorption of ammonia and the primary amines, RNH2, on hydroxylated anatase TiO₂(001), with 4.7 terminal OH per nm², changing the group R", "Core levels of the products of the adsorption of butyl compounds, BuX, on hydroxylated anatase TiO₂(001), with 4.7 terminal OH per nm², changing the head group X", "Core levels of the products of the adsorption of BuNH2 on hydroxylated crystalline oxides, changing the oxide"], "slab": "The slab was cut from the bulk crystal, with 4 trilayers, of which the lowest 2 are held. Split water has opened every third row of its Ti–O–Ti bridges, at places that were sought with the learned potential PET-MAD and ranked in r²SCAN+rVV10. Its back has the same ending, which is held too. Here its cell has 23 H, 78 O, 36 Ti, 4 C and N in all, on 1.28 nm², which makes 0.78 of the added species per nm². The spacing of the opened rows is this cell's, and the slab leaves out the real clean face's reconstruction. One OH in six gives no hydrogen bond.", "definition": "A binding energy is the energy that takes one electron out of that atom's core shell, with the other electrons relaxed and the nuclei held, as in the main line of an X-ray photoelectron spectrum (XPS). It counts from the clean face's vacuum level, with the substrate's own lines held where they are on the clean face, as spectra are aligned in practice. A measured spectrum counts from the sample's Fermi level, and so lies several eV lower, so it's the distances between the lines here, the substrate's included, that compare with one. A shift is this line less the other, so that a positive one is a higher binding energy. Its initial-state part is the change in the depth of the shell's Kohn–Sham level without a hole, and its final-state part is the rest, which is negative where the hole is better screened. Satellites, multiplets and vibrations are left out.", "method": "Plane-wave PAW DFT in VASP 6.6.1, in r²SCAN, HSE06 and PBEsol, all on that one structure, with a cutoff of 450 eV, real-space projectors, Gaussian smearing of 0.05 eV, a shifted 2×2 mesh, and the Coulomb kernel cut off across the vacuum. The PAW files are H, O, Ti_sv, C and N_GW. Each energy is the difference of two self-consistent total energies, with and without the hole (ΔSCF). The hole is spherical and has no spin, and the rest of the core is frozen. The runs have no spin. The electron leaves the slab. Our own classical correction turns the thin slab, with a hole in every cell, into a thick solid with one hole. It treats the hole as a charge in a layered dielectric (after Komsa and Pasquarello, Phys. Rev. Lett. 110, 095505, 2013), whose permittivity is the slab's own answer to a field in r²SCAN. With a hole the bands' fillings are held, with few or no empty bands, so VASP's warnings of too few bands and of their order are expected. The energy is minimised until a step gains under 3 meV, or for at most 16 steps (twice, if those still gain over 30), in PBEsol from the ground state's orbitals, and then in each other functional from the last one's. That aims at the state which grows out of the ground state, though where the hole pulls an empty level down, electrons can drift into it. HSE06 took one point of that mesh, plus r²SCAN's change from there to the whole mesh. Charges are Bader's, from critic2, and count the hole's own. They're only a rough guide to a shift, since a hole makes its atom's basin swell, and the border between two atoms of one element moves easily. So a species' gain of Bader electrons overstates what the hole draws from the slab, most of all where its atom is bonded to the surface. A bond here is a distance within about 0.4 Å of the sum of two covalent radii.", "scale": "The calculation gives only differences, so each functional is made to match one measured line of each element, which no shift depends on: N 1s at 405.52 eV in NH3 gas (as given by Jana and Herbert, 2023); C 1s at 290.84 eV in CH4 gas (as given by Wang and Chong, 2025); O 1s at 539.9 eV in H2O gas (as given by Ozaki et al., 2016); Ti 2p3/2 at 453.8 eV from the Fermi level in titanium (as given by the X-Ray Data Booklet), with HSE06 made to match r²SCAN on TiCl4 gas instead. ", "known_errors": "Our lab check was on OH, water and small molecules on oxides, half of them on TiO₂. r²SCAN missed 14 measured shifts between two lines of one element in one sample by 0.30 eV on average, or 11% of their mean size (HSE06 by 0.31 eV and PBEsol by 0.29 eV), and by 1.1 at most, and had the right sign in 14 of the 14 of 0.2 eV or more. It missed 4 distances between lines of unlike elements by 0.34 eV on average, or 0.16% (HSE06 by 0.26 eV and PBEsol by 0.53 eV), and by 0.5 at most. That met our own marks. The scale of Ti is set in a metallic crystal, and carries over to other materials less well. On such scales r²SCAN's binding energies of gases were off from measurements by -0.1 to +0.1 eV for Sn, -1.2 to -0.3 eV for Ti, -1.1 to -0.3 eV for Cr, +0.3 to +0.4 eV for Fe and +0.2 to +0.9 eV for Co (at most 0.3%), and no other element was tested. A distance between such a line and another element's has that error too, and shifts between like compounds should be surer. On the molecules by which we chose the PAW files, r²SCAN's shifts differed on average from those of all-electron PySCF, whose whole core relaxes, by 0.04 eV for N (1%; 8 molecules; 0.02 eV in the final-state part alone), 0.05 eV for C (1%; 10 molecules; 0.03 eV in the final-state part alone), 0.03 eV for O (2%; 8 molecules; 0.05 eV in the final-state part alone) and 0.09 eV for Ti (3%; 3 molecules; 0.10 eV in the final-state part alone). In tests on a few insulators and semiconductors, a line moved by 0.03 eV on average and 0.16 at most with the holes twice as far apart, at the same coverage (21 holes, in PBEsol); by 0.03 eV on average and 0.10 at most with a thicker slab (9 holes, in PBEsol); by 0.01 eV on average and 0.08 at most with a finer k-mesh (15 holes, in PBEsol); by 0.03 eV on average and 0.13 at most with a cutoff of 600 eV and exact projectors (9 holes, in r²SCAN). Between our thin slabs of one compound, the distance of the substrate's own lines from each other varies by up to about 0.4 eV (0.7 in SrTiO₃). No shift of a surface species from a free molecule was checked against measurements, and such a one also has the error of the face's vacuum level. The lines are for this coverage, and include the field of the species in the other cells. In three PBEsol tests outside metals, a quarter of the coverage moved a line by 0.14 to 0.37 eV, or 14 to 27% of the species' change to the vacuum level. A line also depends on its structure: bonds 0.02 Å shorter moved one molecule's Hf 4f by 0.22 eV.", "substrate": {"about": "Its own lines are of a hole on one atom near the clean slab's middle, which is only 5 Å under its outermost atoms, moved by their initial-state shifts to the mean of that element's atoms there.", "binding_energy_eV": {"Ti 2p3/2": {"r²SCAN": 463.5, "HSE06": 463.84, "PBEsol": 463.03}, "O 1s": {"r²SCAN": 535.65, "HSE06": 535.76, "PBEsol": 535.69}}, "standard_deviation_of_those_atoms'_levels_in_r²SCAN_eV": {"Ti": 0.06, "O": 0.12}, "electronic_permittivity_in_the_slab's_middle_in_r²SCAN": 5.7, "change_of_the_vacuum_level_from_the_clean_face's_in_r²SCAN_eV": -1.13}, "lines": [{"line": "N 1s", "atom": "N1", "which_is": "N in C4H12N (which has no bond to the surface), bonded to 3 H and C", "atoms_like_it_with_itself": 1, "bond_lengths_ang": {"H": [1.02, 1.05, 1.07], "C": [1.49]}, "hydrogen_bonds": ["donated to O, 1.61 Å from the H", "donated to O, 1.70 Å from the H"], "height_over_the_clean_face's_outermost_heavy_atom_ang": 1.7, "binding_energy_eV": {"r²SCAN": 407.24, "HSE06": 407.35, "PBEsol": 407.16}, "shifts": [{"from": "free BuNH2's N bonded to 2 H and C", "eV": {"r²SCAN": 2.49, "HSE06": 2.56, "PBEsol": 2.36}, "initial-state_part_in_r²SCAN_eV": 3.93, "final-state_part_in_r²SCAN_eV": -1.44}], "in_r²SCAN": {"bader_charge_without_and_with_the_hole_e": [-1.24, -1.24], "species'_gain_of_bader_electrons_with_the_hole": 0.17, "correction_for_the_hole's_images_already_included_eV": 2.84}}, {"line": "C 1s", "atom": "C2", "which_is": "C in C4H12N (which has no bond to the surface), bonded to 2 H, N and C", "atoms_like_it_with_itself": 1, "bond_lengths_ang": {"H": [1.09, 1.09], "N": [1.49], "C": [1.52]}, "height_over_the_clean_face's_outermost_heavy_atom_ang": 1.9, "binding_energy_eV": {"r²SCAN": 292.21, "HSE06": 292.3, "PBEsol": 292.15}, "shifts": [{"from": "free BuNH2's C bonded to 2 H, N and C", "eV": {"r²SCAN": 0.94, "HSE06": 1.01, "PBEsol": 0.84}, "initial-state_part_in_r²SCAN_eV": 2.06, "final-state_part_in_r²SCAN_eV": -1.12}], "in_r²SCAN": {"bader_charge_without_and_with_the_hole_e": [0.3, -0.74], "species'_gain_of_bader_electrons_with_the_hole": 0.09, "correction_for_the_hole's_images_already_included_eV": 2.91}}, {"line": "C 1s", "atom": "C3", "which_is": "C in C4H12N (which has no bond to the surface), bonded to 2 H and 2 C", "atoms_like_it_with_itself": 2, "bond_lengths_ang": {"H": [1.1, 1.1], "C": [1.52, 1.53]}, "height_over_the_clean_face's_outermost_heavy_atom_ang": 2.2, "binding_energy_eV": {"r²SCAN": 290.61, "HSE06": 290.68, "PBEsol": 290.6}, "shifts": [{"from": "free BuNH2's C bonded to 2 H and 2 C (the one at 290.58 eV in r²SCAN, 1.52 and 1.52 Å from its heavy neighbours)", "eV": {"r²SCAN": 0.04, "HSE06": 0.07, "PBEsol": -0.05}, "initial-state_part_in_r²SCAN_eV": 1.04, "final-state_part_in_r²SCAN_eV": -1.0}], "in_r²SCAN": {"bader_charge_without_and_with_the_hole_e": [0.1, -1.04], "species'_gain_of_bader_electrons_with_the_hole": 0.06, "range_of_the_like_atoms'_initial-state_shifts_from_this_one_eV": [0.0, 0.24], "correction_for_the_hole's_images_already_included_eV": 3.0}}, {"line": "C 1s", "atom": "C4", "which_is": "C in C4H12N (which has no bond to the surface), bonded to 3 H and C", "atoms_like_it_with_itself": 1, "bond_lengths_ang": {"H": [1.09, 1.09, 1.09], "C": [1.52]}, "height_over_the_clean_face's_outermost_heavy_atom_ang": 2.3, "binding_energy_eV": {"r²SCAN": 290.36, "HSE06": 290.41, "PBEsol": 290.31}, "shifts": [{"from": "free BuNH2's C bonded to 3 H and C", "eV": {"r²SCAN": -0.19, "HSE06": -0.16, "PBEsol": -0.27}, "initial-state_part_in_r²SCAN_eV": 0.79, "final-state_part_in_r²SCAN_eV": -0.98}], "in_r²SCAN": {"bader_charge_without_and_with_the_hole_e": [0.02, -1.08], "species'_gain_of_bader_electrons_with_the_hole": 0.04, "correction_for_the_hole's_images_already_included_eV": 3.02}}, {"line": "O 1s", "atom": "O5", "which_is": "surface O bonded to Ti", "atoms_like_it_with_itself": 1, "bond_lengths_ang": {"Ti": [1.72]}, "hydrogen_bonds": ["accepted from O, 1.55 Å from the H", "accepted from O, 2.18 Å from the H", "accepted from N, 1.61 Å from the H"], "height_over_the_clean_face's_outermost_heavy_atom_ang": -0.2, "binding_energy_eV": {"r²SCAN": 535.28, "HSE06": 535.27, "PBEsol": 535.41}, "shifts": [{"from": "the substrate's own line", "eV": {"r²SCAN": -0.38, "HSE06": -0.49, "PBEsol": -0.28}, "initial-state_part_in_r²SCAN_eV": -0.7, "final-state_part_in_r²SCAN_eV": 0.32}], "in_r²SCAN": {"bader_charge_without_and_with_the_hole_e": [-1.11, -0.69], "correction_for_the_hole's_images_already_included_eV": 2.47}}], "agreement_of_the_functionals": {"shifts_whose_sign_they_agree_on": 4, "shifts_whose_sign_they_disagree_on": 0, "other_shifts_within_0.1_eV_of_zero_in_one_or_more": 1, "their_mean_span": "0.16 eV, or 20% of the shifts' mean size"}, "clean_face's_top_atoms'_binding_energies_in_r²SCAN_eV": ["O bonded to H and Ti, 0.1 Å deep: 536.17", "O bonded to H and Ti, 0.1 Å deep: 536.97", "O bonded to 2 Ti, 0.9 Å deep: 535.73", "O bonded to 3 Ti, 1.9 Å deep: 535.79", "O bonded to 3 Ti, 3.5 Å deep: 535.63"], "structure": {"about": "In Å, with z along the outward normal. The atoms with lines are numbered, and the rest of the species and the slab's nearest atoms follow.", "cell_ang": [[11.325, 0.0, 0.0], [0.0, 11.325, 0.0], [0.0, 0.0, 25.0]], "atoms": ["N1 0.00 0.00 0.00", "C2 -0.02 -1.48 0.20", "C3 1.38 -3.54 0.59", "C4 2.79 -4.09 0.63", "O5 1.84 0.52 -1.85", "H 0.80 0.25 -0.66", "C 1.34 -2.01 0.60", "H 3.38 -3.72 -0.21", "H 3.31 -3.78 1.55", "H 2.80 -5.18 0.59", "H 0.88 -3.89 -0.32", "H 0.79 -3.93 1.42", "H 2.08 -1.63 -0.11", "H 1.63 -1.63 1.59", "H -0.32 -1.91 -0.76", "H -0.79 -1.72 0.93", "H -0.87 0.30 -0.50", "H 0.11 0.51 0.87", "H 1.74 2.06 -1.76", "O -2.06 0.55 -1.69", "Ti 1.65 -0.54 -3.19", "H 4.01 0.68 -1.66", "H -2.23 1.55 -1.72", "O 1.60 -2.25 -2.49", "O 1.63 3.06 -1.73", "O -2.17 -2.16 -2.56", "O 3.52 -0.51 -3.74", "O 1.61 -5.48 -2.54", "O -0.26 -0.33 -3.64", "Ti -2.15 -0.48 -3.18", "Ti 1.62 -3.84 -3.33", "O 4.97 0.65 -1.85", "O 1.62 -0.02 -5.19", "O 5.44 -2.17 -2.55", "O -2.57 3.05 -1.83", "O 3.51 -3.80 -3.71", "O -0.27 -3.80 -3.72", "O 5.37 -5.44 -2.53"]}, "run_times": ["the ground state of a slab in VASP, in PBEsol and then r²SCAN, with its answer to a field (142 atoms): 2,046 s on 16 vCPUs (AMD EPYC).", "the ground state of a slab in VASP, in PBEsol and then r²SCAN and then HSE06 (142 atoms): 5,180 s on 16 vCPUs (AMD EPYC).", "a core hole of a slab in VASP, in PBEsol and then r²SCAN, 5 runs (142 atoms): 614 to 1,330 s each on 16 vCPUs (AMD EPYC).", "a core hole of a slab in VASP, in PBEsol and then r²SCAN and then HSE06, 5 runs (142 atoms): 2,146 to 3,067 s each on 16 vCPUs (AMD EPYC, Intel Xeon)."]}